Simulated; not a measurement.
{"material": "amorphous Ga₅₂Zn₂₇Sn₁₆In₅ oxide", "family": "amorphous oxide semiconductors", "design": {"base": "Ga", "second": "Zn", "second_percent": 27, "third": "In", "third_percent": 5, "fourth": "Sn", "fourth_percent": 16}, "nominal_atomic_percent": {"Ga": 21.27, "In": 2.04, "O": 59.1, "Sn": 6.54, "Zn": 11.04}, "method": "One cell of this glass, which learned potentials quenched from the melt and DFT then relaxed. One cell's values scatter about the glass's. Springs kept the hot anions from pairing. So fast a quench leaves more disorder than a real glass has, and the composition may really crystallise or unmix. VASP then calculated the cells in r²SCAN+rVV10 at one k-point, without spin. A cell counts as relaxed if no force is over 0.15 eV/Å. A learned potential proposes how the ions follow a strain or a field, and directions in which it slides are pinned. That can leave one cell's modulus a fifth too high. The moduli are Voigt's averages, an upper bound. Neighbours are counted within 1.32 times the cation's usual distance to its three nearest anions, and their means are over the cations. The mean bond length averages each kind of bond's median. The formation energy is from the elements' crystals and molecules, whose runs had their own cutoff and k-meshes, with no correction. The electrons' responses are plain r²SCAN's. ε∞ is from our DFT code, by perturbation theory on a 3×3×3 mesh, with the cells as VASP had relaxed them. The ions' part of κ is VASP's, with Born charges from a finite field at one k-point. The spectrum is VASP's, of independent electrons on a 3×3×3 mesh, with the empty bands raised by HSE06's shift. Tauc's line is fitted where α is 30,000 to 200,000 per cm, and no gap is given where it ends well below the cells' lowest transitions. The index is at 633 nm, from our DFT code's ε∞, with that spectrum's dispersion.", "check_against_measurements": {"summary": "Against measurements on dense films and bulk glasses of oxides and oxynitrides, this method's mean error, and its root-mean-square error in a change, were: density 1% low and 5% (45 cases); Young's modulus 18% low and 21% (29 cases); index 1% high and 3% (34 cases); dielectric constant κ 3% low and 37% (76 cases); Tauc gap 13% low and 23% (31 cases, and 1 with no value). Over amorphous materials of all sorts, they were 1% high and 2% for 50 bond lengths, and 1% high and 13% for 53 coordination numbers. No formation energy or thermal conductivity was compared. Those cases had ε∞ from VASP's finite field at one k-point, so the index and κ with our DFT code's ε∞ haven't been compared with measurements.", "properties": {"density": {"bar": "met", "least_change_taken_as_resolved": "12%"}, "Young's modulus": {"bar": "missed, with an error in a change of 21% (23% among films), against a bar of 11% and 64% for predicting no change", "least_change_taken_as_resolved": "26%"}, "refractive index": {"bar": "missed, with an error in a change of 4.1% among films, against a bar of 3.5% and 19% for predicting no change", "least_change_taken_as_resolved": "7%"}, "dielectric constant κ": {"bar": "missed, with an error in a change of 37% (45% among films), against a bar of 15% and 90% for predicting no change", "least_change_taken_as_resolved": "57%"}, "mean bond length": {"bar": "missed, with an error in a change of 2.7% among films, against a bar of 2% and 22% for predicting no change", "least_change_taken_as_resolved": "4%"}, "mean coordination number": {"bar": "missed, with an error in a change of 13% (15% among films), against a bar of 10% and 69% for predicting no change", "least_change_taken_as_resolved": "17%"}}}, "atoms_in_the_cell": {"Ga": 22, "In": 2, "O": 61, "Sn": 7, "Zn": 11}, "density_g_per_cm3": 5.822, "youngs_modulus_gpa": 117.939, "mean_coordination": 4.976, "mean_bond_length_angstrom": 1.983, "formation_energy_ev_per_atom": -1.843, "static_dielectric_constant": 13.686, "refractive_index": 2.026, "bulk_modulus_gpa": 103.593, "shear_modulus_gpa": 45.006, "electronic_dielectric_constant": 3.952, "hse06_gap_between_levels_at_gamma_ev": 2.83, "failures": [], "structure_from_the_learned_potential": {"cubic_cell_side_angstrom": 10.771, "positions_angstrom": {"Ga": [[4.046, 3.455, 7.229], [9.634, 9.347, 1.696], [1.455, 2.855, 4.998], [0.035, 10.219, 6.758], [1.055, 3.406, 0.345], [9.394, 4.593, 4.73], [3.329, 6.607, 7.249], [5.976, 9.769, 0.7], [3.335, 1.198, 0.873], [6.1, 5.325, 2.095], [5.406, 8.961, 3.864], [9.538, 2.285, 2.493], [6.37, 2.078, 1.541], [9.585, 5.44, 1.518], [3.561, 3.948, 2.528], [7.94, 7.202, 3.662], [7.474, 3.881, 10.438], [0.706, 7.369, 7.826], [2.142, 5.804, 4.85], [2.378, 1.632, 8.523], [0.271, 8.183, 4.017], [5.616, 5.653, 8.706]], "In": [[7.962, 4.165, 7.374], [8.748, 9.634, 9.622]], "O": [[0.315, 8.363, 9.448], [2.194, 1.161, 4.91], [2.53, 4.137, 4.086], [0.03, 3.866, 5.697], [2.181, 3.047, 6.901], [7.061, 1.277, 7.256], [8.129, 3.354, 5.456], [9.222, 8.57, 3.518], [0.661, 5.102, 0.978], [10.255, 2.507, 0.754], [4.268, 5.589, 2.043], [3.896, 5.039, 8.196], [5.203, 0.803, 0.847], [0.816, 6.513, 3.868], [5.244, 1.506, 5.253], [2.381, 0.635, 10.189], [10.136, 8.36, 6.907], [4.839, 2.601, 2.932], [6.252, 3.837, 1.032], [6.755, 10.415, 9.613], [2.341, 8.154, 7.486], [10.147, 10.343, 0.196], [7.596, 2.019, 10.539], [8.805, 6.347, 5.061], [3.732, 6.535, 5.414], [9.809, 0.197, 8.4], [7.608, 2.072, 2.93], [0.928, 9.554, 5.091], [4.738, 10.225, 7.581], [4.855, 8.984, 2.138], [1.268, 3.05, 9.296], [7.861, 7.826, 9.037], [6.294, 7.478, 4.364], [2.763, 0.265, 2.39], [7.759, 9.096, 0.968], [9.714, 0.285, 2.745], [7.122, 8.991, 6.883], [5.927, 6.159, 10.494], [9.539, 5.631, 7.54], [9.986, 7.329, 1.134], [9.759, 0.479, 5.622], [4.899, 7.273, 8.038], [0.396, 2.236, 3.455], [2.539, 7.656, 0.65], [5.291, 3.979, 6.021], [1.62, 0.077, 7.648], [6.778, 10.232, 4.282], [4.922, 8.749, 10.37], [9.572, 2.999, 8.195], [6.84, 5.96, 7.071], [6.533, 3.959, 8.848], [1.513, 5.824, 6.664], [7.669, 6.375, 2.03], [0.847, 9.223, 2.504], [4.208, 2.088, 8.465], [4.23, 9.816, 4.984], [6.434, 4.852, 3.835], [8.728, 5.159, 10.664], [2.711, 2.962, 1.149], [0.979, 5.895, 9.053], [9.409, 4.249, 2.918]], "Sn": [[5.842, 8.883, 8.598], [8.382, 7.282, 7.019], [6.315, 2.996, 4.503], [0.921, 0.278, 3.574], [0.846, 6.91, 0.016], [0.49, 4.297, 7.741], [6.057, 10.687, 6.133]], "Zn": [[9.534, 1.704, 9.895], [3.905, 0.886, 4.012], [3.027, 9.745, 6.609], [7.71, 7.021, 0.088], [4.338, 7.02, 0.443], [8.945, 1.493, 7.019], [6.085, 1.451, 8.975], [0.972, 10.164, 9.727], [8.621, 10.496, 4.259], [5.58, 5.883, 5.36], [2.824, 9.103, 1.868]]}}, "structure_relaxed_by_dft": {"cubic_cell_side_angstrom": 10.696, "positions_angstrom": {"Ga": [[4.065, 3.406, 7.223], [9.623, 9.284, 1.66], [1.477, 2.829, 4.969], [10.692, 10.171, 6.71], [1.059, 3.373, 0.37], [9.386, 4.579, 4.706], [3.246, 6.554, 7.262], [5.96, 9.7, 0.679], [3.335, 1.152, 0.873], [6.04, 5.324, 1.993], [5.331, 8.894, 3.82], [9.49, 2.275, 2.477], [6.349, 2.049, 1.576], [9.528, 5.428, 1.544], [3.548, 3.922, 2.496], [7.88, 7.163, 3.635], [7.535, 3.805, 10.376], [0.512, 7.154, 7.688], [2.146, 5.78, 4.794], [2.432, 1.519, 8.5], [0.22, 8.111, 4.068], [5.563, 5.612, 8.724]], "In": [[7.983, 4.255, 7.356], [8.726, 9.55, 9.511]], "O": [[0.119, 8.193, 9.308], [2.177, 1.124, 4.929], [2.56, 4.108, 4.073], [0.031, 3.78, 5.699], [2.21, 2.973, 6.882], [7.003, 1.3, 7.151], [8.089, 3.36, 5.46], [9.132, 8.554, 3.53], [0.693, 5.072, 1.023], [10.154, 2.521, 0.733], [4.19, 5.585, 2.001], [3.852, 4.981, 8.204], [5.199, 0.763, 0.894], [0.717, 6.412, 3.883], [5.117, 1.573, 5.267], [2.452, 0.482, 10.127], [9.996, 8.361, 6.736], [4.822, 2.573, 2.904], [6.264, 3.792, 1.013], [6.729, 10.346, 9.521], [2.178, 8.051, 7.494], [10.173, 10.265, 0.125], [7.598, 1.948, 10.478], [8.737, 6.303, 5.036], [3.685, 6.587, 5.393], [9.652, 0.237, 8.243], [7.577, 2.044, 2.983], [0.998, 9.461, 5.104], [4.597, 10.145, 7.499], [4.792, 8.82, 2.086], [1.266, 2.893, 9.272], [7.745, 7.791, 8.942], [6.263, 7.46, 4.385], [2.728, 0.262, 2.399], [7.739, 9.04, 0.95], [9.656, 0.299, 2.678], [7.009, 8.983, 6.793], [5.884, 6.144, 10.516], [9.587, 5.805, 7.526], [9.933, 7.304, 1.149], [9.757, 0.533, 5.473], [4.84, 7.216, 8.011], [0.455, 2.246, 3.391], [2.454, 7.692, 0.536], [5.271, 4.008, 6.012], [1.578, 0.028, 7.647], [6.655, 10.233, 4.207], [4.84, 8.74, 10.281], [9.53, 3.042, 8.137], [6.796, 5.947, 7.04], [6.542, 3.945, 8.811], [1.522, 5.703, 6.598], [7.646, 6.335, 2.008], [0.826, 9.135, 2.533], [4.244, 2.059, 8.479], [4.148, 9.751, 4.92], [6.331, 4.845, 3.768], [8.732, 5.15, 10.569], [2.72, 2.919, 1.127], [1.082, 5.74, 9.009], [9.338, 4.212, 2.91]], "Sn": [[5.75, 8.86, 8.52], [8.26, 7.322, 6.923], [6.271, 3.012, 4.506], [0.898, 0.27, 3.596], [0.807, 6.818, 10.662], [0.592, 4.167, 7.724], [5.93, 10.652, 6.081]], "Zn": [[9.569, 1.605, 9.804], [3.867, 0.905, 3.963], [2.892, 9.577, 6.482], [7.698, 7.004, 0.078], [4.278, 7.059, 0.486], [8.875, 1.577, 6.849], [6.136, 1.486, 8.935], [1.097, 9.891, 9.59], [8.499, 10.491, 4.178], [5.51, 5.878, 5.326], [2.755, 9.041, 1.858]]}}, "run_times": ["r²SCAN response to a field in our DFT code, 4 runs (98 to 103 atoms): 27 to 32 s each on one H100."]}